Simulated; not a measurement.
{"formula": "Ba5Ta4O15", "space_group": "P-3m1", "property": "relaxed structure and ground state", "method": {"name": "PBE0", "program": "dft", "in_general": "The crystal is relaxed with density functional theory in a plane-wave PAW code, using PBE0, a hybrid functional with a quarter of exact exchange, with spin. DFT starts from a learned potential's guess (PET-MAD or PET-OMat) where that lies near the starting structure, and from the starting structure too where the guess goes far. A few collinear magnetic orders are tried wherever a moment survives, and the relaxation keeps the starting symmetry unless such an order lowers it. All this is at 0 K, for perfectly ordered crystals, without zero-point energy, spin–orbit coupling, a Hubbard U or long-range dispersion forces. Here r²SCAN relaxes each crystal first and searches its magnetic orders. PBE0 then relaxes it again on a coarser k-mesh, and its energy is corrected to the usual mesh by the change that r²SCAN shows between the two. In HSE06, where we tested it, that leaves an error of about 2 meV per atom in an insulator, and up to 20 in a metal. Where both functionals give a crystal no moments and a gap of over 0.15 eV, and r²SCAN shows that the coarser mesh displaces its structure, that is corrected in the same way."}, "structure": {"cell": {"a": 5.791, "c": 11.859}, "sites": [["Ba", "1a", 0, 0, 0], ["Ba", "2d", "1/3", "2/3", 0.2116], ["Ba", "2d", "1/3", "2/3", 0.5664], ["Ta", "2c", 0, 0, 0.3127], ["Ta", "2d", "1/3", "2/3", 0.8966], ["O", "3e", 0.5, 0, 0], ["O", "6i", 0.163, 0.837, 0.3849], ["O", "6i", 0.169, 0.831, 0.8102]], "relaxed_in": "PBE0", "starting_structure": "a measured one from the Crystallography Open Database", "before_relaxation": {"space_group": "P-3m1", "cell": {"a": 5.789, "c": 11.82}, "sites": [["Ba", "1a", 0, 0, 0], ["Ba", "2d", "1/3", "2/3", 0.2128], ["Ba", "2d", "1/3", "2/3", 0.5696], ["Ta", "2c", 0, 0, 0.3141], ["Ta", "2d", "1/3", "2/3", 0.8971], ["O", "3e", 0.5, 0, 0], ["O", "6i", 0.1641, 0.8359, 0.3841], ["O", "6i", 0.1679, 0.8321, 0.8078]]}}, "values": {"volume_Å3_per_atom": 14.35, "density_g_per_cm3": 7.96, "formation_energy_eV_per_atom": -3.15, "band_gap_eV": 5.39, "least_direct_gap_eV": 5.42, "magnetic_order": "none"}, "measured": ["Measured at 298 K: a = 5.789 Å and c = 11.820 Å (Hojamberdiev et al., Dalton Transactions, 2016; COD 7039792). The relaxed volume is 0.4% larger. In the measured cell, the relaxed fractional coordinates put every atom within 0.04 Å of its measured place."], "notes_on_the_results": {"notes": ["Relaxed Ba₅Ta₄O₁₅: space group P-3m1, 24 atoms in the primitive cell, 14.35 Å³ per atom, 7.96 g/cm³", "Neighbours: Ba1 and Ba2 have 12 O at 2.67 to 3.02 Å [BaO₁₂ cuboctahedron]. Ba3 has 12 O (3 at 2.75, 6 at 2.95 and 3 at 3.33 Å) [BaO₁₂ anticuboctahedron]. Ta1 has 6 O (3 at 1.85 and 3 at 2.23 Å) [TaO₆ octahedron, uneven bonds, angles 82 to 100°]. Ta2 has 6 O (3 at 1.94 and 3 at 2.07 Å) [TaO₆ octahedron, angles 88 to 95°]. O1 has 2 Ta at 2.07 Å (180° apart) and 4 Ba (2 at 2.90 and 2 at 3.02 Å). O2 has 1 Ta at 1.85 Å and 4 Ba (1 at 2.67, 1 at 2.75 and 2 at 2.95 Å). O3 has 2 Ta at 1.94 and 2.23 Å (171° apart) and 4 Ba (1 at 2.82, 2 at 2.91 and 1 at 3.33 Å). The shortest Ba–Ta distance is 3.55 Å and Ba–Ba 3.70 Å.", "Formation energy: −3.150 eV per atom, from bcc Ba (space group Im-3m), bcc Ta (space group Im-3m) and O₂ molecules.", "Magnetism: no moments.", "r²SCAN had relaxed the crystal to 14.38 Å³ per atom.", "Band gap (PBE0): 5.39 eV, indirect, from A to Γ. At their nearest, the two edges' k-points lie 0.26 Å⁻¹ apart. The least direct gap is 5.42 eV, at A. On this structure r²SCAN's gap is 3.70 eV, and its least direct gap is 3.73 eV."]}, "run_times": {"this_calculation": ["r²SCAN single point, 2 runs (24 atoms): 4 s (9 k-points) and 10 s (36 k-points, spin-polarised) on 4 vCPUs (AMD EPYC).", "r²SCAN single point, 2 runs (24 atoms, 196 k-points): 5 to 7 s each on 16 vCPUs (AMD EPYC).", "r²SCAN relaxation (24 atoms, 36 k-points, 5 steps): 6 s on 16 vCPUs (AMD EPYC).", "PBE0 relaxation (24 atoms, 9 k-points, 7 steps): 27 s on 16 vCPUs (AMD EPYC).", "r²SCAN single point with band energies (24 atoms, 36 k-points, bands at 46 k-points): 7 s on 16 vCPUs (AMD EPYC).", "r²SCAN single point with band energies (24 atoms, 36 k-points, bands at 9 k-points): 6 s on 4 vCPUs (AMD EPYC).", "PBE0 single point with band energies (24 atoms, 36 k-points, bands at 1 k-point): 27 s on 16 vCPUs (AMD EPYC).", "Together these used 22 vCPU-minutes."]}}